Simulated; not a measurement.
{"formula": "La4As2SeS", "space_group": "Imma", "property": "plasma frequency and Fermi velocity", "method": {"name": "r²SCAN+rVV10", "program": "The DFT code and BoltzTraP2 26.3.1", "known_error": "In our tests on 28 metals, its plasma frequencies missed the measured ones by 13% in the median and were mostly too high, most of all in the magnets Fe and FeSn, at 1.7 and 2.6 times the measured."}, "notes": ["The sums over the Fermi surface are at 300 K, without spin–orbit coupling. The plasma frequency is Drude's, unscreened. All electrons are taken to have one mean free path λ, which isn't calculated. Correlations that make electrons heavier are left out."], "caution": "Some of these results are doubtful; see the notes after them.", "values": {"plasma_frequency_eV": 3.93, "rms_fermi_velocity_1e5_m_per_s": 6.71, "resistivity_times_mean_free_path_1e-16_ohm_m2": 22.2, "lowest_plasma_frequency_eV": 3.83, "highest_plasma_frequency_eV": 4.02, "resistivity_times_mean_free_path_along_best_axis_1e-16_ohm_m2": 21.5, "resistivity_times_mean_free_path_along_worst_axis_1e-16_ohm_m2": 23.0}, "structure": {"cell": {"a": 8.588, "b": 8.606, "c": 12.151}, "sites": [["La", "8h", 0, 0.0051, 0.2505], ["La", "8i", 0.2492, 0.25, 0.4974], ["As", "4a", 0, 0, 0], ["As", "4c", 0.25, 0.25, 0.25], ["Se", "4d", 0.25, 0.25, 0.75], ["S", "4b", 0, 0, 0.5]], "relaxed_in": "r²SCAN+rVV10", "starting_structure": "a calculated one from the Alexandria database"}, "ground_state": {"method": "r²SCAN+rVV10", "program": "dft", "energy_above_hull_meV_per_atom": 5, "magnetic_order": "none"}, "notes_on_the_results": {"notes": ["The plasma frequency is 4.02 eV along a, 3.94 along c and 3.83 along b, with a root mean square of 3.93. On their own k-mesh, these sums have 0.37 states per eV and atom at the Fermi level.", "The resistivity times λ is 21.5 × 10⁻¹⁶ Ω m² along a, 22.1 along c and 23.0 along b, with a harmonic mean of 22.2.", "A check of the slopes at some points suggests that the interpolation makes the plasma frequency about 4% too low."]}, "run_times": {"this_property": ["r²SCAN+rVV10 single point with band energies, 24 runs (16 atoms, 5×5×5 k-mesh): from 17 s (bands at 38 k-points) to 2.7 min (bands at 1,183 k-points) on 16 vCPUs (AMD EPYC), summing to 37 min.", "BoltzTraP2, band interpolation and Boltzmann transport, 5 runs (16 atoms, 6 bands): from 3 s (38 irreducible k-points) to 11 s (1,331 irreducible k-points) on 4 vCPUs (AMD EPYC), summing to 29 s.", "BoltzTraP2, band interpolation and Boltzmann transport, 2 runs (16 atoms, 6 bands): 54 s (3,736 irreducible k-points) and 7.1 min (10,648 irreducible k-points) on 32 vCPUs (AMD EPYC).", "Together these used 14 vCPU-hours."]}}